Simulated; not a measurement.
{"formula": "PdU2S4", "space_group": "Fdd2", "property": "orbital make-up of the electronic states", "method": {"name": "r²SCAN, with Löwdin's projections of the states", "program": "our DFT code", "known_error": "In our tests on 61 crystals, our DFT code and VASP agreed within 0.05 eV on a centre and 1 point on a share nine times in ten, but another choice of orbitals often changes a share by 10 to 60% of itself, and typically moves a centre by 0.1 eV, or by 0.3 for an early metal's d and 0.7 for a metal's p."}, "notes": ["Our DFT code projects the states on free atoms' orbitals, made orthogonal by Löwdin's method, and our own script averages over energy, so counts and shares are approximate.", "A shell's centre is the mean energy of the middle 80% of its filled states, over all its element's atoms, and its marks are the means around their 10% and 90% points. Its count includes its share of the bonds, so a formally empty shell has one too.", "Energies are from the valence-band top, and states are counted down to −12 eV, or −17 for U 6d and S 3p. A shell may have gaps between its marks, so its centre is a mean and needn't be a level. Weight in a distant band can pull a mark far out, and the centre too.", "In reality the 5f states of U are much changed by spin–orbit coupling and by correlation, which are left out, so their figures are only a rough guide.", "The shares of the highest filled and the lowest empty state are means over any states that are degenerate with them. Those within 0.3 eV can differ, since a flatter band nearby can outweigh that state.", "The rest of the states lies in shells that aren't named, such as most elements' outer s, or in no orbital, as between the atoms. Most metals' empty p shells aren't projected on, so their neighbours' counts and shares take in part of that weight.", "The d shell of U is wide enough to take in part of the neighbours' states, so its weight in the filled states can be too high.", "The remaining notes are on the crystal's structure and ground state.", "A partly filled 5f shell has several states in r²SCAN, and a calculation can end in one that is up to 0.1 eV per atom above the lowest, with another gap and another ranking of the magnetic orders.", "The ground state's moments on uranium are the spins alone, without the orbital moments that spin–orbit coupling brings. The real moments on uranium, and their order, may be quite different, or they may vanish.", "r²SCAN puts the filled 5f levels of uranium too high and the empty ones too low, so the real gap may be much wider than r²SCAN's.", "With spin–orbit coupling a gap in r²SCAN is usually too narrow, so it needn't be nearer the real one than the gap without.", "r²SCAN can choose the wrong magnetic order, or give one to a crystal that really has none."], "values": {"filled_shells": {"Pd 4d": {"electrons_per_atom": 9.1, "centre_eV": -2.62, "lower_mark_eV": -5.0, "upper_mark_eV": -1.2}, "U 6d": {"electrons_per_atom": 2.4, "centre_eV": null, "lower_mark_eV": null, "upper_mark_eV": -1.7}, "U 5f": {"electrons_per_atom": 2.9, "centre_eV": -1.07, "lower_mark_eV": -3.2, "upper_mark_eV": -0.3}, "S 3p": {"electrons_per_atom": 4.4, "centre_eV": -3.67, "lower_mark_eV": -5.4, "upper_mark_eV": -1.7}}, "shares_within_0.3_eV_of_the_valence_band_top_percent": {"U 5f": 64, "S 3p": 15, "Pd 4d": 12, "U 6d": 6, "the rest": 3}, "shares_within_0.3_eV_of_the_conduction_band_bottom_percent": {"U 5f": 88, "U 6d": 4, "S 3p": 4, "Pd 4d": 2, "the rest": 2}, "shares_of_the_highest_filled_state_percent": {"U 5f": 43, "S 3p": 20, "U 6d": 18, "Pd 4d": 15, "the rest": 4}, "shares_of_the_lowest_empty_state_percent": {"U 5f": 94, "U 6d": 2, "S 3p": 1, "Pd 4d": 1, "the rest": 2}, "other_spins_edge_below_the_valence_band_top_eV": 0.11, "other_spins_edge_above_the_conduction_band_bottom_eV": 0.93, "top_and_bottom_have_opposite_spins": false}, "structure": {"cell": {"a": 10.788, "b": 13.202, "c": 8.473}, "sites": [["Pd", "8a", 0, 0, 0], ["U", "16b", 0.0452, 0.2255, 0.8902], ["S", "16b", 0.0295, 0.1258, 0.6029], ["S", "16b", 0.0828, 0.1388, 0.1846]], "relaxed_in": "r²SCAN", "starting_structure": "a measured one from the Crystallography Open Database"}, "ground_state": {"method": "r²SCAN", "program": "our DFT code", "energy_above_hull_meV_per_atom": 0, "magnetic_order": "ferromagnetic"}, "notes_on_the_results": {"notes": ["Part of U 6d lies far down, among the s bands, which pull its lower mark down to −13.2 eV, and can pull its centre too, which comes out at −5.14 eV, so neither is given as a value."]}, "run_times": {"this_property": ["Our DFT code, r²SCAN single point with density of states (14 atoms, 5×5×5 k-mesh, 10×10×10 k-mesh for the density of states, spin-polarised): 5.5 min on 16 vCPUs (AMD EPYC)."]}}